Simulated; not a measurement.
{"film": "amorphous In–Ga–Zn oxide (In:Ga:Zn = 1:3:2)", "defect": "one added H", "series": "Added H atoms in amorphous In–Ga–Zn oxide (In:Ga:Zn = 1:3:2), from site to site", "method": "Plane-wave PAW DFT in our DFT code, at the one k-point (¼, ¼, ¼) and at the film's own fixed lattice. r²SCAN found the structures, with the middle of a smooth cutoff at 330 eV in the searches and then at 540 eV. HSE06, DD-PBE0 and HISS are single points at those structures, at 510 eV. DD-PBE0 has 1/ε∞ = 0.294 of exact exchange, by the film's calculated ε∞, and HISS is a double range-separated hybrid. An even number of electrons was relaxed without spin, and then tested for a lower magnetic state in r²SCAN, but in the hybrids only at saddles with a narrow gap. \"HSE06, relaxed\" is no single point, but has each structure converged again in HSE06. At each charge DFT relaxed starting structures about the site, and for a full shell that stayed there a learned potential proposed more. The lowest form at the site was taken, which needn't be the lowest in the cell. Where hops were searched, it then settled, step by step, into any lower minimum that it reaches with its electrons kept, either over less than 0.2 eV or, if that minimum is no hop away, by a way no higher than its lowest hop. Values are for the settled form unless they say otherwise. H was searched throughout one sphere, of radius 3.5 Å about an O, so its forms lie at different places. At +1 it's a hydroxyl. At −1 it was searched as H⁻ on metal, and separately as a hydroxyl beside two electrons that metals trap within 4.2 Å of the H, and a level takes the lower of those in each method unless it says otherwise. That second search mostly began by drawing two metals together as the O between them made way. It had no learned potential, hops or settling, so how fast its form arises is unknown, and charge 0 wasn't started from it. A formation energy has the Fermi level at the conduction edge, counts O from ½O₂ and H from ½H₂ at rest, and has Kumagai and Oba's correction for a charge's images. A level (q/q′) is the Fermi level at which those charges tie. Levels are counted from the same method's conduction edge in the perfect cell, with its atoms at rest, so a negative one is in the gap and a positive one in the band. That edge is at Γ, from a 2×2×2 mesh. Electrons that spread over more than a quarter of the atoms are the band's, and give no value. Atoms' shares and charges, lengths and harmonic wavenumbers are r²SCAN's. A free energy adds the ideal gas and three modes for each atom that comes or goes, and no other change in the film's vibrations or edges. To see whether the glass itself had relaxed, each full shell's form was undone, with any missing O put back in the best of up to 25 holes. A form one hop away wasn't, and may include such a gain. It's the end of one of the lowest few hops, and others may end lower. In, Ga and Zn count as bonded to O within 2.65, 2.35 and 2.5 Å, and to H within 2.45, 2.2 and 2.25. A bond to O is broken or made if it passes that by 0.15 Å on both sides. Coordinates are in Å from the O, the vacant site, the H or the middle of two H.", "film's_making": "The film is modelled by 8 cubic, periodic and stoichiometric cells of 168 atoms, with no surface and no hydrogen of their own. A learned potential cooled each from a melt, at 10 K/ps from 1,900 to 700 K, at no pressure. r²SCAN relaxed the cells to zero pressure, though a cube keeps a shear stress of about 1 GPa, and aged them: it put a vacancy (neutral, and +2) or a proton at each O, or a hydride beside each metal atom, relaxed, undid that and relaxed again, and kept any form that was over 0.04 eV lower with no O–O or metal–metal bond. A wider search can still find lower ones. A sputtered or ALD film isn't made so, and its structure may differ.", "known_errors": "At 34 sites r²SCAN's search was repeated with twice the effort and another seed. Of their 60 forms, 49 kept their energy within 0.05 eV. Seven came out lower, by up to 0.4 eV (about 30% of r²SCAN's gap), and four higher, by up to 0.75. Forms in five compositions were relaxed again in cells eight times as large, in r²SCAN at the lower cutoff and with no new search. Some bare vacancies then gave their electrons to the band, and fell by 0.4 to 1.5 eV (30% of r²SCAN's gap or more), so the small cell can hold forms that a film wouldn't. They were all three neutral ones whose filled level lay within 0.3 eV of the conduction edge, three of 13 from there to 0.7, and seven of nine at +1 within 0.6, but none of 13 deeper forms. With electrons kept at the defect, 39 levels moved by 0.05 eV (root mean square; 4% of that gap), and 81 formation energies by 0.06, but 20 others, in which more than five atoms move over 0.5 Å, by 0.18 (15%). At the same structures, 16 r²SCAN levels differed in VASP by 0.04 eV, and 40 formation energies by 0.07 (root mean squares; 3 and 5% of the gap). From each method's conduction edge, 29 levels lay on average 0.57 eV higher in r²SCAN than in the RPA with G₀W₀'s edge, and 0.40 higher in HSE06 (19 and 14% of G₀W₀'s gap). DD-PBE0's and HISS's differed from the RPA's by 2 and 5% of it (root mean squares), though their gaps are 17% wider. Those tests were made before the hydroxyl was searched at −1. With about twice the starts its energy stayed within 0.05 eV at 17 of 24 sites, fell at six, by up to 0.3 eV (about 25% of r²SCAN's gap), and rose at one, by 0.4. A site then also starts from the whole cell's other minima, which lowered about one in eight, by a median of 0.3 eV and up to 1.2. Others may be missed by as much. In cells eight times as large, 20 forms with two electrons trapped beside one H were relaxed again too. Five of the nine whose filled level lay over r²SCAN's conduction edge or within 0.3 eV of it gave them to the band, but none of 11 deeper ones. With their electrons kept, their levels moved by 0.05 eV (root mean square; 3% of r²SCAN's gap). With the hydroxyl, 13 r²SCAN levels differed in VASP by 0.02 eV (2% of the gap), and 11 lay on average 0.57 eV over the RPA's, HSE06's 0.36 over, DD-PBE0's 0.04 under and HISS's 0.06 over (19, 12, 1 and 2% of G₀W₀'s gap). The correction for images puts its whole charge at the H, which by a model of two point charges lowers its level by about 0.02 eV.", "lab_check": "We found no measured thermodynamic level or formation energy of this defect in an amorphous film, so those and their trends with composition are unchecked. r²SCAN and HSE06 make H a shallow donor in crystalline ZnO, In₂O₃ and β-Ga₂O₃, as H or muonium is observed to be, while DD-PBE0 and HISS put its (+1/−1) level 0.3 eV under β-Ga₂O₃'s conduction edge. In dense amorphous InGaZnO₄ each method makes the lowest H⁺ stabler than the lowest H⁻ up to the conduction edge, in all eight cells, and in HSE06 no neutral atom was stable at any of 58 sites, as measured carriers and muons imply. A hydroxyl beside two trapped electrons, which was searched after that check, is stabler than the cell's lowest H⁺ at the edge in one of them in DD-PBE0 and HISS, and in none in r²SCAN or HSE06. With no bar set, H⁻'s filled level there (at the 50 or so sites where it stood out from the valence band) was on average 27% shallower in HSE06 than a measured state that grows with H but may be OH's, and 3 to 6% deeper in HISS and DD-PBE0. Five of hydrogen's harmonic wavenumbers in crystalline ZnO and In₂O₃ were 5.3% from measured ones in r²SCAN (root mean square, with the stretches' anharmonicity taken out), which just misses our bar of 5%. HSE06's gap of amorphous InGaZnO₄ is 21% under measured ones, and DD-PBE0's and HISS's are 8 to 9% over.", "cell": {"atoms": "In12 Ga36 Zn24 O96", "side_Å": 12.78, "film's_density_g/cm³": 5.48}, "site": "cell 3, site 156, an O that was chosen at random, apart from its cell's others", "cell's_gap_eV": {"r²SCAN": 1.78, "HSE06": 2.94, "DD-PBE0": 4.08, "HISS": 3.87, "HSE06, relaxed": 3.0}, "calculated_static_permittivity_in_the_correction": 11.3, "charges": [{"charge": "+1", "starting_structures": "61, of which 12 went to another place or bonding", "hydrogen_is": "a hydroxyl", "hydrogen": [{"nearest_O_Å": 0.981, "next_O_Å": 2.07, "between_those_O_Å": 3.04, "nearest_O's_metals": "Ga at 1.88 Å (4 O), Zn at 1.97 Å (4 O), Zn at 2.39 Å (5 O)", "Bader_charge_e": 0.62}], "from_the_chosen_site_Å": 2.55, "film's_change": {"furthest_move": "Zn by 0.51 Å", "move_over_0.5_Å": "1 Zn and 1 O", "bonds_broken": "1 Ga–O", "bonds_made": "1 Zn–O"}, "atoms_within_3.5_Å_xyz": "H 0.00 0.00 0.00; O -0.77 -0.01 -0.61; O 1.36 0.01 1.56; O 1.79 0.22 -1.42; Ga -1.12 1.82 -0.85; Zn -1.95 -1.38 0.15; O -0.88 2.31 0.93; Zn 0.40 -0.83 -2.54; O -0.51 -2.52 0.89; Zn 2.70 -0.51 0.10; O 0.28 2.69 -1.64; Ga 0.67 -1.06 2.98; O 0.02 -2.62 -1.93; Ga 2.03 2.09 -1.60; Ga 0.61 -3.40 -0.37", "H's_wavenumbers_cm⁻¹": [3465, 1148, 787], "formation_energy_eV": {"r²SCAN": -0.56, "HSE06": -0.3, "DD-PBE0": 0.18, "HISS": 0.13, "HSE06, relaxed": -0.26}, "of_which_the_images'_correction_in_r²SCAN_eV": 0.13, "to_add_for_a_free_energy_eV": {"for its H, against 0.05 bar of H₂": {"100 °C": 0.45}}}, {"charge": "0", "searched_without": "any start from the hydroxyl beside trapped electrons, which with one electron may be a form too, and the lowest", "starting_structures": "2, of which 1 gave electrons to the conduction band", "hydrogen_is": "H on metal", "hydrogen": [{"nearest_O_Å": 2.463, "its_metals": "Zn at 1.77 Å (4 O)", "Bader_charge_e": -0.08}], "from_the_chosen_site_Å": 2.63, "film's_change": {"furthest_move": "Zn by 0.47 Å", "bonds_broken": "1 Ga–O", "bonds_made": "1 Zn–O"}, "formation_energy_eV": {"r²SCAN": 2.03, "HSE06": 2.34, "DD-PBE0": 2.38, "HISS": 2.43, "HSE06, relaxed": 2.31}}, {"charge": "−1", "searched_as": "H⁻ on metal", "starting_structures": "45, of which 8 went to another place or bonding and 1 gave electrons to the conduction band", "hydrogen_is": "H on metal", "hydrogen": [{"nearest_O_Å": 2.501, "its_metals": "Ga at 1.64 Å (4 O), Zn at 1.76 Å (4 O)", "Bader_charge_e": -0.44}], "from_the_chosen_site_Å": 3.04, "film's_change": {"furthest_move": "Zn by 0.44 Å", "bonds_broken": "1 Ga–O", "bonds_made": "1 Zn–O"}, "atoms_within_3.5_Å_xyz": "H 0.00 0.00 0.00; Ga 1.33 -0.31 0.91; Zn -0.82 -0.55 -1.46; O 0.28 -2.17 -1.21; O 0.63 0.70 2.34; O 2.46 0.79 -0.27; O 0.61 -2.10 1.65; O -2.02 1.39 1.41; O -2.64 -0.94 -0.50; O -0.18 0.59 -2.83; Ga -1.49 2.61 0.12; O 0.04 2.88 -0.90; O -2.56 1.66 -1.10; Ga -0.27 -3.32 0.13; Zn -1.22 0.90 3.08; Ga -3.38 0.55 0.46", "H's_wavenumbers_cm⁻¹": [1720, 934, 701], "highest_filled_Kohn–Sham_level_with_over_8%_on_H,_where_near_or_over_the_valence_edge_eV": {"r²SCAN": -1.37, "HSE06": -2.37, "DD-PBE0": -3.47, "HISS": -3.2, "HSE06, relaxed": -2.43}, "formation_energy_eV": {"r²SCAN": 0.85, "HSE06": 0.71, "DD-PBE0": 0.22, "HISS": 0.3, "HSE06, relaxed": 0.67}, "of_which_the_images'_correction_in_r²SCAN_eV": 0.13, "to_add_for_a_free_energy_eV": {"for its H, against 0.05 bar of H₂": {"100 °C": 0.32, "250 °C": 0.45}}}, {"charge": "−1", "searched_as": "a hydroxyl beside two trapped electrons", "starting_structures": "80, of which 11 gave electrons to the conduction band, 14 went to another place or bonding and 10 trapped their charge elsewhere in the film", "hydrogen_is": "a hydroxyl", "hydrogen": [{"nearest_O_Å": 0.979, "next_O_Å": 1.94, "between_those_O_Å": 2.91, "nearest_O's_metals": "Ga at 1.83 Å (4 O), Zn at 2.19 Å (3 O)", "Bader_charge_e": 0.6}], "trapped_electrons": {"of_the_highest_filled_level": "Ga with 3 O has 24% (and gains 0.76 e), Zn with 3 O has 20% (and gains 0.41 e)", "closest_of_those_metals": "Ga–Zn at 2.37 Å, against 3.08 in the perfect film"}, "from_the_chosen_site_Å": 2.13, "film's_change": {"furthest_move": "O by 1.21 Å", "move_over_0.5_Å": "2 O and 1 Zn", "bonds_broken": "2 Ga–O and 1 Zn–O", "bonds_made": "1 Zn–O"}, "atoms_within_3.5_Å_xyz": "H 0.00 0.00 0.00; O 0.31 -0.93 0.02; O -0.83 1.72 -0.33; Ga 0.43 -1.50 1.75; Zn 2.31 -0.42 -0.72; O -1.13 -0.42 -2.41; Ga -1.17 1.34 -2.17; Zn -1.88 -1.69 -1.23; O -0.36 -0.25 2.83; Ga 2.47 1.31 0.90; Ga -2.44 1.59 0.63; O 1.78 -0.16 -2.62; O 1.34 2.86 0.97; Ga 0.29 3.33 -0.47; O -0.88 -3.26 -0.66", "H's_wavenumbers_cm⁻¹": [3466, 1047, 830], "trapped_electrons'_Kohn–Sham_level_eV": {"r²SCAN": -0.45, "HSE06": -1.11, "DD-PBE0": -2.11, "HISS": -1.69, "HSE06, relaxed": -1.16}, "formation_energy_eV": {"r²SCAN": 0.75, "HSE06": 0.52, "DD-PBE0": 0.06, "HISS": 0.22, "HSE06, relaxed": 0.48}, "of_which_the_images'_correction_in_r²SCAN_eV": 0.1, "to_add_for_a_free_energy_eV": {"for its H, against 0.05 bar of H₂": {"100 °C": 0.45}}, "relaxed_at_+1,_in_r²SCAN_at_the_lower_cutoff": {"over_the_form_given_at_+1_eV": 0.23, "film's_furthest_atom_from_its_first_place_Å": 0.66}}], "level_(+1/−1)_from_the_conduction_edge_eV": {"r²SCAN": 0.66, "HSE06": 0.41, "DD-PBE0": -0.06, "HISS": 0.05, "HSE06, relaxed": 0.37}, "that_level_with_each_form_at_−1_eV": {"searched as H⁻ on metal": {"r²SCAN": 0.71, "HSE06": 0.5, "DD-PBE0": 0.02, "HISS": 0.09, "HSE06, relaxed": 0.47}, "searched as a hydroxyl beside two trapped electrons": {"r²SCAN": 0.66, "HSE06": 0.41, "DD-PBE0": -0.06, "HISS": 0.05, "HSE06, relaxed": 0.37}}, "stable_charge_at_the_conduction_edge,_before_any_hop": {"r²SCAN": "+1", "HSE06": "+1", "DD-PBE0": "−1", "HISS": "+1", "HSE06, relaxed": "+1"}, "those_methods_agree_on_it": false, "note_on_the_runs": "A run of rough relaxations has up to four, with the time of all and the steps of the longest.", "run_times": ["rough r²SCAN relaxations of a search, in our DFT code, 34 runs (168 to 169 atoms): 55 to 668 s each on 8 vCPUs (AMD EPYC, Intel Xeon).", "relaxations with a learned potential, and not DFT, 2 runs (169 atoms): 4 to 10 s each on one shared H100.", "r²SCAN relaxation and single point, in our DFT code, 7 runs (168 to 169 atoms): 184 to 521 s each on 8 vCPUs (AMD EPYC, Intel Xeon).", "single points in HSE06, DD-PBE0, HISS, with the search for lower states, in our DFT code, 4 runs (168 to 169 atoms): 38 to 72 s each on one H200.", "HSE06 relaxation and single point, in our DFT code, 4 runs (168 to 169 atoms): 19 to 39 s each on one H200.", "r²SCAN force constants by finite differences, in our DFT code, 3 runs (169 atoms): 227 to 815 s each on 8 vCPUs (AMD EPYC, Intel Xeon).", "the molecule H₂ in each method, in our DFT code (2 atoms): 68 s on one H200.", "rough r²SCAN relaxations of a search, in our DFT code, 23 runs (168 to 169 atoms): 125 to 3,133 s each on 4 vCPUs (AMD EPYC, Intel Xeon).", "single points in HSE06, DD-PBE0, HISS, with the search for lower states, in our DFT code (169 atoms): 45 s on one H100.", "HSE06 relaxation and single point, in our DFT code (169 atoms): 24 s on one H100.", "single points in r²SCAN, HSE06, DD-PBE0, HISS, with the search for lower states, in our DFT code (168 atoms): 130 s on one H200.", "single points in HSE06, with the search for lower states, in our DFT code (168 atoms): 36 s on one H200."]}